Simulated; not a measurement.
{"step": "O2* → 2 O*", "covered_by": "(EtCp)*, 3 in the cell, or 1.9 a nm²", "abbreviations": {"EtCp": "ethylcyclopentadienyl, C7H9"}, "face": "Ir(111)", "about": "Part of a network of reactions for the thermal atomic layer deposition of Ir on itself. The slab was cut from the crystal at rev-vdW-DF2's lattice (a = 3.859 Å), and is 11.1 Å thick, with its lowest 67% of atoms held. In rev-vdW-DF2's tests of this slab with Cl, CO and an adatom, a finer k-mesh than the energies' moved an energy of adsorption by up to 0.02 eV (1.0%), a wider cell (where the site was the same) by 0.05 eV (2.3%), and more held layers by 0.06 eV (2.9%), where the percentages are of those energies' mean size.", "method": "Plane-wave PAW DFT in our DFT code. rev-vdW-DF2 made the structures and vibrations, from starts that learned potentials proposed, and r²SCAN+rVV10, optB88-vdW and RPBE are single points on those structures. optB88-vdW is close kin to rev-vdW-DF2, so their agreement shows little. RPBE has no dispersion, so it binds large fragments too weakly, to the slab and to each other. A star marks what is adsorbed. Energies are electronic, with no zero-point energy unless they say so. PET-MAD ran with D3 dispersion. The slab is Ir150, with its lowest 100 atoms held, in a cell of 1.61 nm² by 30 Å, with a dipole correction. Its k-mesh is 2×2 shifted for structures and 3×3 shifted for energies, which are extrapolated from a Gaussian smearing of 0.2 eV. Each energy had a search for lower electronic states. rev-vdW-DF2's also tested for a magnet, and the other methods have spin only where it found one. In a bond or a structure the slab's atoms are marked (s) and the layer's (l), and z is from the slab's highest atom under the layer alone. Atoms count as bonded within 1.22 times the sum of their covalent radii plus 0.1 Å, and hollows of different stacking aren't told apart. Wavenumbers are with the slab held still, so by the reduced mass the stretch of a bond to one of its atoms is too low, by up to about half where that atom is much the lighter. The layer is held still too, so the stretch of a heavy atom's bond to one of its light atoms can be several times too low. The layer's copies are spectators, and whatever the equation names is added to them. Every structure has that same count, which stay whole on the slab but are arranged anew, and its energy is taken against the layer alone, as its own search arranged it, which needn't be the lowest way. What is added can squeeze the spectators into the rest of a small cell, which can cost more than on a wide face at this coverage. Only a metal atom that is added, bare or in a complex, may bond to spectators, and not if one of its ligands is their like. Any other bond to one counts as another species, and so as another step. Whether such a layer would form, or last at a process's temperature, isn't tested here. Each reactant and product is at its lowest found, in a cell of its own with the whole layer. But O2* was sought by landing the free molecule, so a lower form may lie behind a barrier. A path may pass through such a form, and the values still count from the given one.", "the_layer_alone_in_rev-vdW-DF2": {"copies_by_their_bonds": {"C to 1 Ir (×5)": 3}}, "search": "The learned potential PET-MAD began 18 scans and 40 guesses with the bonds half made, tried tops in 112 further arrangements of the spectators, and refined the lowest. DFT tried 4 of its lowest paths, and a lower one may exist. Moves between sites, of the spectators too, are taken to be faster than the step.", "known_errors": ["Against 15 barriers of small molecules on Ru, Rh, Ir and NiAl, derived from measurements (three are those of functionals that match molecular beams, one of them RPBE), the mean absolute error was 0.41 eV (46% of the mean size) in rev-vdW-DF2, 0.50 (55%) in r²SCAN+rVV10, 0.35 (39%) in optB88-vdW and 0.16 (18%) in RPBE. On average rev-vdW-DF2 put the 7 from the gas 0.56 eV (77%) too low, the 5 splittings on the surface 0.29 eV (31%) too low and the 3 recombinations 0.28 eV (22%) too high. In rev-vdW-DF2, 29 differences between them of over 0.2 eV (0.87 on average) were 58% off, and 86% had the right sign. So rev-vdW-DF2 missed our pass mark (0.2 eV and 25%, with differences under 50% off and 85% right in sign). RPBE met it. Trends between faces are barely tested. No measured case had a halogen, a precursor or a large ligand, or was on Mo or a silicide.", "That check is of clean faces. Among spectators only two values were checked, water's binding among O on Ru and CO's barrier to burning among O on Rh (with 0.44 of a layer, against the measured 0.5), and the mean absolute error was 0.18 eV (20% of the mean size) in rev-vdW-DF2, 0.33 (37%) in r²SCAN+rVV10, 0.18 (21%) in optB88-vdW and 0.27 (30%) in RPBE. These are too few for a pass.", "A lower arrangement may exist. A fragment that is no step's reactant has seldom had such a start.", "Of 161 random states and tops on covered faces, a search twice as long from another seed found one lower by over 0.1 eV for 29 (18%), by 1.12 eV at most, and only a higher one for 25. It found one for 1 of the 2 that had none.", "In 14 random cases with no spin in the narrower cells, VASP's r²SCAN+rVV10 gave the saddles' heights over their two ends within 0.008 eV of this program's on average (1.0% of their mean size), and 0.04 eV at worst."], "outcome": "The top is a saddle that was converged on DFT's forces, with a negative curvature along its mode. DFT relaxations from its two sides gave the structures before and after it. Those could stop at 0.05 eV/Å, so either may be a shelf and no true minimum.", "top_above_the_reactants_eV": {"covered": {"rev-vdW-DF2": 0.1, "r²SCAN+rVV10": 0.2, "optB88-vdW": 0.08, "RPBE": -0.03, "range": "0.23 eV, 224% of their mean size (0.12 eV without RPBE)"}, "clean": {"rev-vdW-DF2": 0.13, "r²SCAN+rVV10": 0.22, "optB88-vdW": 0.1, "RPBE": 0.13}}, "top_above_the_free_molecule_eV": {"covered": {"rev-vdW-DF2": -1.59, "r²SCAN+rVV10": -1.45, "optB88-vdW": -1.64, "RPBE": -1.09, "range": "0.55 eV, 38% of their mean size (0.19 eV without RPBE)", "signs": "agree"}, "clean": {"rev-vdW-DF2": -1.46, "r²SCAN+rVV10": -1.32, "optB88-vdW": -1.51, "RPBE": -0.73}}, "top_above_the_products_eV": {"covered": {"rev-vdW-DF2": 2.42, "r²SCAN+rVV10": 2.75, "optB88-vdW": 2.4, "RPBE": 1.71, "range": "1.04 eV, 45% of their mean size (0.35 eV without RPBE)"}, "clean": {"rev-vdW-DF2": 2.5, "r²SCAN+rVV10": 2.8, "optB88-vdW": 2.47, "RPBE": 2.3}}, "reaction_energy_eV": {"covered": {"rev-vdW-DF2": -2.32, "r²SCAN+rVV10": -2.55, "optB88-vdW": -2.32, "RPBE": -1.74, "range": "0.81 eV, 36% of their mean size (0.23 eV without RPBE)", "signs": "agree"}, "clean": {"rev-vdW-DF2": -2.37, "r²SCAN+rVV10": -2.57, "optB88-vdW": -2.37, "RPBE": -2.16}}, "rise_of_the_top_from_the_clean_face_eV": {"rev-vdW-DF2": -0.13, "r²SCAN+rVV10": -0.13, "optB88-vdW": -0.13, "RPBE": -0.35, "range": "0.22 eV, 119% of their mean size (0.00 eV without RPBE)", "signs": "agree"}, "rates": {"about": "By transition-state theory, at kT/h over the highest in free energy of the top and the two sides, with no tunnelling, diffusion or count of equivalent paths. Where two fragments meet, a constant is per site, and is to be multiplied by both coverages. The adsorbate's atoms vibrate harmonically on a rigid slab, with imaginary modes and those under 50 cm⁻¹ raised to that, which understates the entropy of what is loosely bound. They leave out the layer's own vibrations and the entropy of its arrangements.", "°C": [200, 300, 400], "forward": {"rev-vdW-DF2_zero_point_change_to_the_top_eV": -0.03, "rev-vdW-DF2_prefactor_over_the_top_at_300_°C_per_s": "7.6e+12", "log10_rate_constant_per_s": {"rev-vdW-DF2": [12.1, 12.2, 12.4], "r²SCAN+rVV10": [11.0, 11.4, 11.6], "optB88-vdW": [12.3, 12.4, 12.5], "RPBE": [13.0, 13.1, 13.1], "range": [2.0, 1.7, 1.5], "range_without_RPBE": [1.3, 1.0, 0.9]}}, "backward": {"rev-vdW-DF2_zero_point_change_to_the_top_eV": -0.03, "rev-vdW-DF2_prefactor_over_the_top_at_300_°C_per_s": "1.7e+13", "log10_rate_constant_per_s": {"rev-vdW-DF2": [-12.3, -7.8, -4.6], "r²SCAN+rVV10": [-15.8, -10.7, -7.1], "optB88-vdW": [-12.1, -7.6, -4.5], "RPBE": [-5.2, -1.9, 0.5], "range": [10.6, 8.8, 7.6], "range_without_RPBE": [3.7, 3.1, 2.6]}}, "from_the_gas": {"about": "Of an ideal gas that is trapped at every collision, and then either leaves or takes this step, on 15 sites a nm². It assumes a free way to where the path begins, which may be a ready hole in the layer, so the real chance may be orders of magnitude lower.", "collisions_per_site_and_s_at_10_Pa": [14000.0, 13000.0, 12000.0], "log10_chance_per_collision_if_the_way_in_is_free": {"rev-vdW-DF2": [0.0, 0.0, 0.0], "r²SCAN+rVV10": [0.0, 0.0, 0.0], "optB88-vdW": [0.0, 0.0, 0.0], "RPBE": [0.0, 0.0, 0.0], "range": [0.0, 0.0, 0.0], "range_without_RPBE": [0.0, 0.0, 0.0]}}}, "in_rev-vdW-DF2": {"apart": {"O2*": "O to 1 Ir (×2)", "O*": "O to 3 Ir"}, "along_the_path": {"before": {"eV_against_the_top_on_the_structures_mesh": -0.08, "parting_O1–O2_Å": 1.44, "bonded": "O to 1 Ir (×2)"}, "top": {"eV_against_the_top_on_the_structures_mesh": 0.0, "parting_O1–O2_Å": 1.68, "bonded": "O to 1 Ir (×2)"}, "after": {"eV_against_the_top_on_the_structures_mesh": -1.23, "parting_O1–O2_Å": 3.23, "bonded": "O to 3 Ir; O to 1 Ir"}}, "at_the_top": {"bonds_to_the_slab_Å": {"O1–Ir(s)": [1.9], "O2–Ir(s)": [1.89]}, "bader_charge_e": -0.97, "bader_charges_e": {"O1": -0.49, "O2": -0.48}, "work_function_eV": {"the_layer_alone": 3.85, "with_it": 4.15}, "wavenumbers_cm-1": "370i 134 216 298 548 592", "to_the_nearest_spectators_Å": ["O1–H(l) 2.33", "O2–H(l) 2.41", "O2–H(l) 3.45"], "structure_Å": "O1 0.00 0.00 1.71; O2 -0.86 1.45 1.72; Ir(s) 0.25 -0.41 -0.13; Ir(s) -1.12 1.89 -0.10; H(l) 0.49 -2.18 2.39; H(l) 0.95 2.94 2.28; H(l) -3.63 -0.37 2.65"}}, "notes": ["Some of the clean face's values are from a cell of another width.", "Where a top lies below the reactants or the products, the barrier is only the rise to the higher of those."], "doubts": ["The barrier to getting through the layer from the gas has no estimate here, and may be what limits this step."], "run_times": ["a search for a fragment's layers with the learned potential PET-MAD (262 atoms): 4,219 s on 16 vCPUs (AMD EPYC).", "anneals by molecular dynamics, and relaxations with a learned potential, and not DFT (198 atoms): 129 s on one shared H100.", "relaxations with a learned potential, and not DFT (198 atoms): 2 s on one shared H100.", "rev-vdW-DF2 relaxation of a slab in our DFT code, 5 runs (198 atoms): 288 to 540 s each on 16 vCPUs (AMD EPYC).", "a run of our DFT code that needed more memory, 3 runs (198 to 200 atoms): 293 to 375 s each on 16 vCPUs (AMD EPYC).", "rev-vdW-DF2 single point on a slab in our DFT code, with a search for lower electronic states, 3 runs (198 to 200 atoms): 757 to 1,407 s each on 32 vCPUs (AMD EPYC, Intel Xeon).", "a search for a fragment's poses with the learned potential PET-MAD (152 atoms): 382 s on 16 vCPUs (Intel Xeon).", "a search for a step's saddles with the learned potential PET-MAD, 2 runs (152 to 200 atoms): 1,173 to 3,242 s each on 16 vCPUs (AMD EPYC).", "a search for a fragment's poses among spectators with the learned potential PET-MAD (200 atoms): 558 s on 16 vCPUs (AMD EPYC).", "rev-vdW-DF2 search for a saddle and its ends in our DFT code, with the learned potential PET-MAD choosing the steps (200 atoms): 6,200 s on 16 vCPUs (Intel Xeon).", "r²SCAN+rVV10 single point on a slab in our DFT code, with a search for lower electronic states, 2 runs (198 to 200 atoms): 873 to 1,107 s each on 16 vCPUs (AMD EPYC).", "optB88-vdW single point on a slab in our DFT code, with a search for lower electronic states, 2 runs (198 to 200 atoms): 340 to 342 s each on 16 vCPUs (AMD EPYC).", "RPBE single point on a slab in our DFT code, with a search for lower electronic states, 2 runs (198 to 200 atoms): 311 to 505 s each on 16 vCPUs (AMD EPYC, Intel Xeon).", "rev-vdW-DF2 single point on a slab in our DFT code, with a search for lower electronic states (198 atoms): 130 s on 16 vCPUs (AMD EPYC).", "rev-vdW-DF2 force constants of an adsorbate by finite differences in our DFT code (200 atoms): 1,379 s on 16 vCPUs (Intel Xeon)."]}